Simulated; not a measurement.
{"conductor": "NiSi (MnP type)", "space_group": "Pnma (62)", "shape": "a free-standing wire along [100]", "atoms_in_the_bare_cut's_repeat": "Ni24Si24", "nominal_diameter_nm_at_r²SCAN's_lattice": 1.19, "series": ["The wires of NiSi (MnP type) along [100]", "Conductors' bare wires of about 1.25 nm in diameter"], "about": "The ballistic conductance counts the channels that are open along the current, with the atoms at rest. It's the most that this perfect periodic structure could pass, with ideal contacts, and isn't a resistivity: a real line conducts far less once it's longer than a mean free path, and roughness can scatter its surface's states most.", "method": "Plane-wave PAW DFT in VASP, in r²SCAN, PBEsol and RPBE, at 450 eV, with the datasets Si and Ni, about 11 Å of vacuum and no dipole correction. The structure is r²SCAN's, and in PBEsol and RPBE it's scaled evenly to that method's own bulk volume, without being relaxed again. The self-consistent run, which gives the work function, has a Gaussian smearing of 0.06 eV, and k-points that span 60 Å or more. In its fixed potential we took the bands and their slopes at 39 k-points in r²SCAN, on a mesh that is 3 times as fine near the Fermi level. Our own script then continued each level linearly across its cell of that mesh, found the chemical potential at 300 K, and averaged the number of open channels over the electrons' energies. The bulk's values are calculated likewise, along the same direction. The nominal diameter and cross-section are those of a cylinder that holds the conductor's atoms at the bulk's mean volume for an atom. The excess energy is at 0 K, over as much of the bulk crystal as its atoms make. 1 fΩ m² is 10⁻¹⁵ Ω m², and one quantum is 77.5 µS.", "structure_found_by": "Of the round cuts of about this diameter through the crystal, we took the one that breaks the fewest bonds for its girth and keeps near the formula, by a count of bonds and not by DFT. It keeps r²SCAN's bulk lattice along its axis, in the shortest repeat. PBEsol relaxed all its atoms, both as cut and from a shaken start with no symmetry. The shaken one ended no lower, to within 13 meV, so r²SCAN then relaxed the other. Longer repeats and other packings weren't searched, so it needn't be the lowest form, and a real wire might reconstruct or break up. r²SCAN's relaxation has 0.1 eV of smearing, and k-points that span 40 Å or more. With those it also tried a start with parallel moments and one with mixed signs. No moment of 0.1 μB stayed that lowers the cell by 3 meV, so the final runs start with no spin.", "tests": "Our sums gave free electrons' exact conductance within 1% in one, two and three dimensions, but they can miscount at a node or a small gap, usually upwards, unless the mesh there is very fine. Several metals' bulk conductances are within about 1% of those that a second code, our DFT code, gave by another method, and CoSi's and CuAl2's within 3%. A finer mesh moved most tested bulks' by at most about 1%. In six wires, of Cu, Ru, Mo, NiAl, CoSi and NbAs, a cutoff of 600 eV, 5 Å more vacuum or denser k-points in the self-consistent run moved r²SCAN's conductance by at most 1.3%, its excess energy by 0.2% and its work function by 0.09 eV (2%). Two other settings matter more. ", "lab_check": "The conductance hasn't been checked against measurements. The work functions missed our check, on 24 clean faces of ten elements, in films of 1.5 nm or more, against Derry, Kern and Worth's recommended values (as arXiv:1902.07811 quotes them). On average r²SCAN's were 0.28 eV (5.9%) off, PBEsol's 0.20 eV (4.2%) and RPBE's 0.41 eV (8.7%), mostly too low, where our mark was 5%. Their changes between faces were 38 to 43% off, against a mark of 35%, though about 89% had the right sign.", "results": {"r²SCAN": {"ballistic_conductance_along": {"[100]": {"in_quanta_of_2e2_over_h": 4.34, "per_area_of_the_cross_section_per_fOhm_m2": 0.301, "the_bulk's_per_fOhm_m2": 0.647, "over_the_bulk's": 0.465, "quanta_with_the_chemical_potential_shifted_by_eV": {"-0.2": 4.38, "-0.1": 4.65, "+0.1": 4.07, "+0.2": 4.95}, "conductivity_over_the_bulk's_if_all_states_had_one_lifetime": 0.192}}, "density_of_states_at_the_chemical_potential_per_eV_and_atom_of_the_conductor": 0.431, "the_bulk's_density_of_states": 0.248, "work_function_eV": 4.78, "excess_energy_eV_per_atom": 0.476, "excess_energy_per_nominal_surface_J_m2": 1.91}, "PBEsol": {"lengths_scaled_by": 0.9976, "ballistic_conductance_along": {"[100]": {"in_quanta_of_2e2_over_h": 4.41, "per_area_of_the_cross_section_per_fOhm_m2": 0.307, "the_bulk's_per_fOhm_m2": 0.654, "over_the_bulk's": 0.47, "quanta_with_the_chemical_potential_shifted_by_eV": {"-0.2": 4.23, "-0.1": 4.73, "+0.1": 4.13, "+0.2": 5.17}, "conductivity_over_the_bulk's_if_all_states_had_one_lifetime": 0.196}}, "density_of_states_at_the_chemical_potential_per_eV_and_atom_of_the_conductor": 0.453, "the_bulk's_density_of_states": 0.258, "work_function_eV": 4.76, "excess_energy_eV_per_atom": 0.511, "excess_energy_per_nominal_surface_J_m2": 2.06}, "RPBE": {"lengths_scaled_by": 1.0158, "ballistic_conductance_along": {"[100]": {"in_quanta_of_2e2_over_h": 4.42, "per_area_of_the_cross_section_per_fOhm_m2": 0.297, "the_bulk's_per_fOhm_m2": 0.637, "over_the_bulk's": 0.467, "quanta_with_the_chemical_potential_shifted_by_eV": {"-0.2": 4.45, "-0.1": 4.81, "+0.1": 4.19, "+0.2": 5.47}, "conductivity_over_the_bulk's_if_all_states_had_one_lifetime": 0.192}}, "density_of_states_at_the_chemical_potential_per_eV_and_atom_of_the_conductor": 0.479, "the_bulk's_density_of_states": 0.276, "work_function_eV": 4.61, "excess_energy_eV_per_atom": 0.391, "excess_energy_per_nominal_surface_J_m2": 1.52}}, "agreement_on_the_conductance_per_area": {"[100]": {"range_across_methods_as_percent_of_their_mean": 3, "it_is": "below the bulk's in every method"}}, "inside_the_wire": {"about": "In r²SCAN. The shares of the conductance along [100] weigh each state by its projections on the atoms' spheres, which favour d orbitals.", "a_bond_joins_atoms_of_the_ideal_cut_within_A": 2.72, "percent_of_the_bulk's_bonds_lost": 18, "mean_change_in_a_bond's_length_percent": -1.1, "widest_distance_across_between_nuclei_A": 10.9, "percent_of_atoms_that_lost_a_bond": 56, "percent_of_the_conductance_on_those": 64}, "structure_in_r²SCAN": {"repeat_A": [[5.1166, 0.0, 0.0]], "currents'_directions": {"[100]": [1.0, 0.0, 0.0]}, "atoms_A": [["Si", 1.015, 5.43, 9.584], ["Ni", 2.532, 7.107, 10.362], ["Ni", 2.612, 5.633, 7.978], ["Si", 4.293, 7.069, 8.749], ["Si", 3.435, 5.452, 11.609], ["Ni", -0.037, 7.001, 10.928], ["Ni", 2.529, 3.783, 10.343], ["Si", 4.078, 3.866, 8.69], ["Ni", -0.027, 3.866, 10.891], ["Ni", 0.066, 5.43, 7.42], ["Si", 1.568, 7.026, 12.534], ["Si", 0.862, 8.74, 9.691], ["Si", 1.493, 7.282, 6.797], ["Ni", -0.004, 5.413, 13.053], ["Si", 1.618, 3.953, 12.5], ["Ni", 2.624, 8.478, 8.293], ["Si", 1.6, 3.768, 6.827], ["Si", 3.571, 8.794, 11.584], ["Si", 0.945, 2.234, 9.505], ["Ni", 0.032, 8.914, 7.54], ["Si", 3.709, 5.599, 5.667], ["Ni", 2.623, 5.518, 13.92], ["Ni", 2.629, 2.124, 8.042], ["Si", 3.56, 2.297, 11.894], ["Ni", -0.04, 2.267, 7.437], ["Ni", 0.1, 8.675, 13.031], ["Ni", -0.158, 7.447, 5.382], ["Si", 4.312, 7.141, 14.445], ["Ni", 2.46, 10.199, 10.257], ["Ni", -0.061, 3.812, 5.332], ["Si", 4.133, 10.468, 8.795], ["Ni", 0.086, 2.544, 13.287], ["Ni", -0.079, 10.331, 10.905], ["Si", 3.373, 8.943, 6.038], ["Si", 4.28, 4.01, 14.762], ["Ni", 2.669, 8.558, 13.64], ["Si", 3.437, 2.404, 5.882], ["Ni", 2.451, 7.193, 4.824], ["Ni", 2.516, 1.004, 10.474], ["Ni", 2.648, 2.66, 13.925], ["Si", 4.171, 0.783, 9.016], ["Ni", -0.002, 0.978, 11.057], ["Si", 1.624, 10.168, 12.373], ["Si", 0.774, 5.626, 15.337], ["Ni", 2.44, 4.072, 4.757], ["Si", 1.95, 10.441, 7.341], ["Si", 0.805, 5.658, 4.409], ["Si", 1.61, 1.041, 12.623]]}, "run_times": ["r²SCAN relaxation of a bulk crystal, in VASP, 2 runs (8 atoms): 88 to 351 s each on 16 vCPUs (AMD EPYC).", "r²SCAN bands of a bulk crystal, in VASP (8 atoms): 718 s on 32 vCPUs (AMD EPYC).", "PBEsol relaxation of a bulk crystal, in VASP, which ended unfinished (8 atoms): 273 s on 16 vCPUs (AMD EPYC).", "PBEsol relaxation of a bulk crystal, in VASP (8 atoms): 122 s on 16 vCPUs (AMD EPYC).", "PBEsol bands of a bulk crystal, in VASP (8 atoms): 364 s on 32 vCPUs (AMD EPYC).", "RPBE relaxation of a bulk crystal, in VASP, which ended unfinished (8 atoms): 314 s on 16 vCPUs (AMD EPYC).", "RPBE relaxation of a bulk crystal, in VASP (8 atoms): 87 s on 16 vCPUs (AMD EPYC).", "RPBE bands of a bulk crystal, in VASP (8 atoms): 421 s on 32 vCPUs (AMD EPYC).", "PBEsol relaxation of a wire, in VASP, which ended unfinished, 2 runs (48 atoms): 2,424 to 3,256 s each on 32 vCPUs (AMD EPYC, Intel Xeon).", "PBEsol relaxation of a wire, in VASP, 2 runs (48 atoms): 1,087 to 1,246 s each on 32 vCPUs (AMD EPYC).", "r²SCAN relaxation of a wire, in VASP (48 atoms): 2,012 s on 32 vCPUs (AMD EPYC).", "r²SCAN single point of a wire, in VASP, 2 runs (48 atoms): 1,184 to 2,191 s each on 32 vCPUs (AMD EPYC).", "r²SCAN bands of a wire, in VASP (48 atoms): 4,485 s on 32 vCPUs (AMD EPYC).", "r²SCAN single point of a bulk crystal, in VASP (8 atoms): 343 s on 16 vCPUs (AMD EPYC).", "PBEsol bands of a wire, in VASP (48 atoms): 2,602 s on 32 vCPUs (AMD EPYC).", "PBEsol single point of a bulk crystal, in VASP (8 atoms): 114 s on 16 vCPUs (AMD EPYC).", "RPBE bands of a wire, in VASP (48 atoms): 3,476 s on 32 vCPUs (AMD EPYC).", "RPBE single point of a bulk crystal, in VASP (8 atoms): 153 s on 16 vCPUs (AMD EPYC)."]}